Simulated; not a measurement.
{"material": "amorphous Si₅₇Sr₂₂Zr₁₅Al₆ oxide", "nominal_atomic_percent": {"Al": 2.18, "O": 63.64, "Si": 20.73, "Sr": 8.0, "Zr": 5.45}, "how_its_cells_were_made": "The learned potential PET-MAD-S 1.6 cooled 6 melts of about 100 atoms (starting temperature 4000 to 4200 K) at 89 to 92 K/ps, with its pressure corrected to DFT's, to 45% of their starting temperature, and then to 300 K in a few ps. VASP, in r²SCAN+rVV10 without spin, then relaxed each glass's atoms and volume at 0 K. Springs kept the hot anions from pairing. So fast a quench leaves more disorder than a real glass has, and the composition may really crystallise or unmix.", "cell": "Number 3 of 6. One cell's values scatter about the glass's.", "atoms_in_the_cell": {"Al": 2, "O": 65, "Si": 21, "Sr": 8, "Zr": 6}, "structure": {"method": "A learned potential's quench, last relaxed in r²SCAN+rVV10 by our DFT code.", "cubic_cell_side_angstrom": 11.539, "positions_angstrom": {"Al": [[1.0, 5.93, 1.48], [2.78, 4.32, 4.61]], "O": [[10.47, 0.13, 3.73], [0.42, 11.34, 11.5], [9.48, 1.69, 5.6], [0.5, 1.88, 2.64], [9.93, 11.3, 7.12], [10.57, 9.13, 11.42], [11.09, 2.2, 11.29], [8.8, 7.23, 0.22], [4.04, 3.23, 10.44], [1.59, 4.16, 10.13], [10.29, 9.21, 5.54], [7.28, 3.2, 5.5], [11.09, 0.69, 9.14], [4.22, 8.31, 0.14], [1.61, 11.16, 3.72], [7.23, 0.16, 5.27], [8.05, 9.29, 3.92], [6.33, 10.5, 2.33], [1.01, 2.72, 7.39], [2.55, 6.43, 0.77], [0.63, 1.41, 5.33], [8.54, 6.0, 3.44], [10.49, 5.7, 7.9], [7.91, 4.78, 7.8], [7.5, 9.66, 6.67], [2.07, 7.82, 5.06], [4.87, 1.37, 8.9], [9.02, 3.33, 3.45], [8.29, 5.16, 10.25], [5.76, 1.41, 11.42], [3.03, 2.86, 5.62], [6.62, 3.2, 9.66], [6.46, 9.7, 10.84], [4.27, 5.13, 4.38], [3.88, 6.45, 7.53], [11.34, 6.63, 0.39], [5.84, 5.6, 9.11], [8.57, 7.23, 5.99], [5.58, 9.7, 4.78], [10.25, 8.13, 2.3], [4.06, 10.4, 10.1], [2.37, 7.6, 9.87], [0.48, 4.26, 1.44], [9.72, 4.2, 5.9], [1.08, 6.41, 3.09], [11.06, 6.84, 5.13], [2.34, 2.57, 0.74], [8.47, 0.07, 0.17], [1.66, 8.95, 0.47], [8.89, 8.25, 8.23], [6.42, 6.04, 0.35], [0.75, 9.63, 9.59], [9.88, 3.17, 8.33], [8.72, 4.72, 1.18], [5.22, 10.9, 7.05], [1.91, 1.51, 10.02], [2.72, 9.54, 7.86], [6.3, 7.37, 7.18], [2.46, 3.6, 3.08], [6.6, 4.19, 2.7], [1.56, 5.26, 5.44], [2.49, 0.56, 6.92], [5.86, 7.85, 3.1], [0.77, 7.8, 7.77], [5.13, 8.13, 9.24]], "Si": [[1.76, 8.64, 8.76], [4.98, 9.13, 10.47], [7.94, 5.84, 0.18], [6.46, 9.28, 3.4], [6.31, 10.58, 5.95], [9.47, 4.5, 7.47], [7.13, 4.66, 9.21], [0.48, 0.69, 3.79], [2.46, 2.94, 10.69], [7.74, 8.09, 7.08], [1.44, 3.07, 1.98], [1.1, 6.63, 4.66], [8.78, 3.09, 5.1], [10.23, 7.75, 0.75], [8.13, 4.59, 2.74], [0.37, 1.1, 10.47], [0.53, 9.77, 11.2], [5.34, 2.3, 10.13], [5.2, 6.83, 8.31], [1.92, 1.93, 6.3], [2.69, 7.79, 11.48]], "Sr": [[1.84, 5.21, 7.95], [4.46, 7.33, 5.25], [5.41, 2.92, 4.34], [10.76, 4.44, 10.67], [9.25, 10.46, 9.53], [9.77, 1.56, 1.63], [1.41, 9.96, 5.71], [4.88, 5.91, 2.01]], "Zr": [[9.2, 11.02, 5.28], [10.74, 1.66, 7.33], [3.81, 11.35, 8.32], [9.38, 7.69, 4.03], [6.64, 11.27, 0.51], [10.47, 7.57, 6.99]]}}, "density": {"method": "The volume that VASP's r²SCAN+rVV10 gave after the learned potential's quench.", "known_error": "It was 4% from the measured density (root mean square) in 45 oxide glasses and dense films.", "g_per_cm3": 3.17}, "thermal_conductivity": {"method": "Calculated by the harmonic theory of Allen and Feldman, in r²SCAN+rVV10 without spin, by our plane-wave PAW DFT code. That relaxed the cell's atoms again at its volume, to 0.003 eV/Å, and found its force constants by perturbation theory, at 500 eV and Γ. They were interpolated to 4×4×4 wavevectors, with the long-ranged forces of the Born charges. A mode's diffusivity sums its couplings to the others by the heat flux, and we gave that sum's delta function a Gaussian's standard deviation of 1.3 meV, which is four spacings of the lower half of the modes. The modes have Bose–Einstein statistics, and the structure is frozen at every temperature. Anharmonicity, the long free paths of sound waves, any electrons' heat and a film's interfaces are left out.", "known_error": "It usually reads low, and it failed its check on films. For about 55 bulk oxide glasses at room temperature, it gave a median 0.8 of the measured value, and 0.65 to 1.1 for eight in ten. About a quarter of those were measured as diffusivities, which we multiplied by our own heat capacities. For 19 oxide and nitride films the median was 0.8 too, but that range was 0.5 to 1.6, and it predicted the changes between one laboratory's films no better than assuming none. In–Zn and In–Ga–Zn oxides read 0.45 to 0.75, and no oxide of Hf or Zr could be checked. Other temperatures are nearly unchecked, and the cold values can be much lower still, as Si₃N₄'s was at 100 K.", "at_300_k_w_per_m_k": 0.628, "along_x_y_and_z_at_300_k_w_per_m_k": [0.587, 0.615, 0.683], "by_temperature_w_per_m_k": {"100 K": 0.358, "150 K": 0.466, "200 K": 0.538, "250 K": 0.59, "300 K": 0.628, "400 K": 0.681, "500 K": 0.714, "600 K": 0.736}}, "dielectric_response": {"method": "Perturbation theory in r²SCAN+rVV10 by our DFT code, on a shifted 2×2×2 mesh, with the ions' part from the harmonic modes at Γ. One soft mode can dominate that part in a cell.", "known_error": "These weren't themselves checked against measurements. In 356 oxide cells both constants were a median 2% above those of a method in VASP, whose static constant erred by about 25% against measured oxides. That one was 1.6 to 1.8 times too high for five of nine films with much La or Zr, and only 0.4 to 0.6 of the four highest measured constants, those of Nb₂O₅, SrTa₂O₆, LaLuO₃ and a bismuth borate.", "electronic_dielectric_constant": 2.63, "static_dielectric_constant": 7.22, "mean_born_charges_e": {"Al": 2.66, "O": -1.83, "Si": 3.23, "Sr": 2.45, "Zr": 4.33}}, "run_times": ["r²SCAN+rVV10 relaxation, perturbation theory with a field and Allen–Feldman sums in our DFT code (102 atoms): 533 s on 16 vCPUs (AMD EPYC)."]}